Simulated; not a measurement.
{"formula": "Rb2Li14Pd3O14", "space_group": "Immm", "property": "refractive index and optical absorption", "method": {"name": "r²SCAN by independent particles, moved to HSE06's gap, without excitons, local fields, phonons or spin–orbit coupling", "program": "dft", "known_error": "In our tests on 54 crystals with direct gaps over 1.2 eV, it missed the refractive index measured below the gap by 3% on average, while Abbe numbers were about a quarter too high, and absorption near the edge was often only half the measured."}, "notes": ["If this gap lies between the filled and the empty d levels of Pd, excitations within that shell can absorb light far below it.", "The onsets share the error of HSE06's gap. We have no test on such crystals, and in our tests on nine compounds of Pd, Pt or Ir without moments, none an oxide, fluoride or chloride, HSE06 missed the measured gap by 0.3 eV on average, either way.", "Coordinates of k are in the reciprocal axes of the conventional cell.", "The remaining notes are on the crystal's structure and ground state.", "In our tests on compounds of Rh, Ir, Pd, Pt or Au with oxygen or a halogen, the gap in r²SCAN was typically 30 to 50% narrower than HSE06's, which may itself be too wide."], "values": {"refractive_index_at_long_wavelengths": 2.09, "electronic_permittivity": 4.35, "refractive_index_at_589_nm": 2.2, "refractive_index_at_589_nm_by_polarisation": {"along a": 2.21, "along b": 2.15, "along c": 2.23}, "birefringence_at_long_wavelengths": 0.067, "birefringence_at_589_nm": 0.078, "abbe_number": 11, "onset_of_direct_absorption_at_1_per_μm_eV": 2.95, "onset_above_band_gap_eV": 0.12, "onset_of_direct_absorption_at_10_per_μm_eV": 3.72, "direct_absorption_at_589_nm_per_μm": 0, "efficiency_of_an_ideal_solar_cell_0.5_μm_thick_by_direct_absorption_percent": 4.7}, "structure": {"cell": {"a": 7.146, "b": 7.573, "c": 12.159}, "sites": [["Rb", "4e", 0.2603, 0, 0], ["Li", "4g", 0, 0.3335, 0], ["Li", "8l", 0, 0.3513, 0.2682], ["Li", "16o", 0.232, 0.339, 0.1366], ["Pd", "2c", 0.5, 0.5, 0], ["Pd", "4i", 0, 0, 0.2408], ["O", "4f", 0.2131, 0.5, 0], ["O", "8l", 0, 0.1762, 0.3749], ["O", "8l", 0, 0.2037, 0.1338], ["O", "8m", 0.2856, 0, 0.2438]], "relaxed_in": "r²SCAN", "starting_structure": "a guess, made by putting other elements into another crystal's structure, and relaxing or resizing it with learned potentials"}, "ground_state": {"method": "r²SCAN", "program": "dft", "energy_above_hull_meV_per_atom": 7, "magnetic_order": "none"}, "notes_on_the_results": {"notes": ["Every transition is moved up by 1.34 eV, which makes the least direct gap 2.95 eV, as in HSE06. The band gap in HSE06 is 2.84 eV, and without phonons nothing is absorbed between the two.", "The transition across r²SCAN's least direct gap, at the zone-boundary point k = (0.5, 0.5, 0), is weak: its Kane energy 2|p|²/m is 0.03 eV, as a mean over polarisations (0.01 along a, 0.09 along b and 0.00 along c). The first transition at that point whose mean Kane energy is 1 eV or more lies 2.62 eV higher.", "The polarisations' onsets lie close together: their spread, from where one reaches 1 per μm to where all do, is 0.06 eV.", "Up to 10 eV, the mean ε₂, smoothed by 0.1 eV, has peaks of 6.3 at 4.6 eV, 7.1 at 5.9 eV and 1.8 at 7.8 eV.", "Sunlight (AM1.5G) offers 2.8 mA/cm² above the band gap of 2.84 eV, of which a film 500 nm thick on a mirror, with no reflection at its front, absorbs 2.0 by direct transitions. With only the radiative loss of a perfect absorber with that gap, a film's efficiency would be 4.7%."]}, "run_times": {"this_property": ["HSE06 single point with band energies (33 atoms, 32 k-points, bands at 4 k-points): 39 s on 16 vCPUs (Intel Xeon).", "r²SCAN single point with independent-particle optics (33 atoms, 72 k-points, 36-point k-mesh for the optics, 194 bands, k·p interpolation between the k-points): 2.6 min on 4 vCPUs (Intel Xeon).", "r²SCAN single point with independent-particle optics (33 atoms, 72 k-points, 1 k-point for the optics, 59 empty bands): 62 s on 4 vCPUs (Intel Xeon).", "Together these used 25 vCPU-minutes."]}}